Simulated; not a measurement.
{"formula": "CaY3Ru2", "space_group": "P4/mmm", "property": "Mössbauer parameters", "of": {"nucleus": "99Ru"}, "method": {"name": "r²SCAN", "program": "dft", "known_error": "In our tests its isomer shifts missed 11 measured ones by 0.06 mm/s on average, of a range of 1.9."}, "notes": ["The parameters are for atoms at rest. Velocities are for the γ ray of 89.4 keV. The coupling is eQVzz, for the excited level's tabulated quadrupole moment Q of +231 mb (Stone, IAEA, INDC(NDS)-0833, 2021).", "The isomer shift is against Ru metal, from the density at the nucleus by a straight line that is fitted to the measured shifts of 11 sites. Four of those are complex ions, which we calculated in salts of our own choice. We haven't compared this nucleus's calculated couplings with measured ones."], "structure": {"cell": {"a": 3.44, "c": 12.872}, "sites": [["Ca", "1a", 0, 0, 0], ["Y", "1d", 0.5, 0.5, 0.5], ["Y", "2h", 0.5, 0.5, 0.243], ["Ru", "2g", 0, 0, 0.3627]], "relaxed_in": "r²SCAN", "starting_structure": "a calculated one from the Alexandria database"}, "values": {"sites": {"Ru": {"isomer_shift_mm_per_s": -0.11, "quadrupole_coupling_mm_per_s": 0.21, "Vzz_1e21_V_per_m2": 2.66, "asymmetry": 0, "Vzz_axis": "along c"}}}, "ground_state": {"method": "r²SCAN", "program": "dft", "energy_above_hull_meV_per_atom": 25, "magnetic_order": "none"}, "notes_on_the_results": {"notes": ["By Löwdin's projections, Ru's d orbitals hold 7.55 electrons, and dxy + dx²−y² − (dxz + dyz)/2 − dz² is −0.07, with z along the axis of Vzz. These counts move charge from anions to cations, so they compare only between sites with like neighbours, and to about 0.03 electron. A positive imbalance makes Vzz more positive, but uneven p orbitals, which aren't counted, often outweigh it."]}, "run_times": {"this_property": ["r²SCAN single point with electric field gradients (6 atoms, 2,592 k-points): 11 s on 16 vCPUs (AMD EPYC).", "r²SCAN single point with electric field gradients (6 atoms, 1,200 k-points): 19 s on 4 vCPUs (AMD EPYC).", "r²SCAN single point (6 atoms, 588 k-points): 15 s on 4 vCPUs (AMD EPYC).", "Together these used 5.2 vCPU-minutes."]}}